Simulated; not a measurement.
{"formula": "Sr2CoO4", "space_group": "P2_1/c", "property": "Bader charges", "method": {"name": "r²SCAN+U (U = 2.3 eV on Co), with Bader's analysis of the density", "program": "our DFT code", "known_error": "In our tests on over 100 crystals, our DFT code's and VASP's mean charges of an element differed by 0.01 e in the median, and by about 0.3 e at most, in perchlorates, where our DFT code's match a calculation with all the electrons."}, "notes": ["Sites are numbered by element in the order of the structure's list, and are given only where an element's atoms differ by 0.05 e or more.", "A Bader charge is not an oxidation state: in a salt it's usually smaller, and in an alloy it also counts how the atoms share the space.", "Our own script averages the atoms' charges, and gives any maximum of the density on a bond between two like atoms of a non-metal or metalloid to those atoms.", "The remaining notes are on the crystal's structure and ground state.", "In our tests on oxides, the gap in r²SCAN with a U missed measured ones by 0.5 eV on average, and was about as often too wide as too narrow.", "r²SCAN+U can choose the wrong magnetic order, or give one to a crystal that really has none."], "values": {"mean_charges_e": {"Sr": 1.62, "Co": 1.67, "O": -1.23}, "charges_of_unlike_sites_e": {"O1": -1.24, "O2": -1.25, "O3": -1.18, "O4": -1.24}, "mean_basin_volumes_Å3": {"Sr": 16.7, "Co": 8.8, "O": 15.5}}, "structure": {"cell": {"a": 5.854, "b": 7.226, "c": 11.05, "beta": 116.76}, "sites": [["Sr", "4e", 0.0202, 0.0016, 0.3041], ["Sr", "4e", 0.3008, 0.648, 0.5716], ["Co", "4e", 0.3475, 0.2187, 0.5828], ["O", "4e", 0.1378, 0.1635, 0.1371], ["O", "4e", 0.2667, 0.171, 0.9216], ["O", "4e", 0.271, 0.5185, 0.0626], ["O", "4e", 0.321, 0.7469, 0.305]], "relaxed_in": "r²SCAN+U (U = 2.3 eV on Co)", "starting_structure": "a guess, made by putting other elements into another crystal's structure, and relaxing or resizing it with learned potentials"}, "ground_state": {"method": "r²SCAN+U", "program": "our DFT code", "energy_above_hull_meV_per_atom": 0, "magnetic_order": "antiferromagnetic"}, "run_times": {"this_property": ["Our DFT code, r²SCAN+U single point with Bader charges (56 atoms, 48 k-points, spin-polarised): 86 s on 16 vCPUs (AMD EPYC)."]}}